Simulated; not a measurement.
{"formula": "SrNiUS4", "space_group": "P2_1/m", "property": "electric field gradients and quadrupole couplings", "method": {"name": "r²SCAN", "program": "our DFT code", "known_error": "In our tests on 74 crystals, none a known magnet or with a U, 83 quadrupole couplings lay typically 10% from the measured ones, but small ones can be far off, and in four salts with nearly degenerate d orbitals Fe's Mössbauer splittings were mostly 1.6 to 3 times too large."}, "notes": ["The gradients are for atoms at rest. Vzz is the tensor's principal value of largest size. A coupling is the size of eQVzz/h, for the isotope's tabulated quadrupole moment Q (Stone, IAEA, INDC(NDS)-0833, 2021). A site's number counts its element's sites in the structure's order.", "Spin–orbit coupling is left out, which can move the gradients at and beside U. In our tests it moved some heavy elements' by next to nothing, and Bi's in Bi₂Se₃ by over half.", "The gradient at Ni is less sure than the known error says. In our repeats of gradients over 0.3 × 10²¹ V/m² that passed our other checks, our DFT code's and VASP's sizes differed by over a quarter at 17 of 48 sites of Ni and 12 of 44 of Ir, against 4% of all others.", "The gradients are those of the magnetic state, whose order, uneven filling of the orbitals or slight distortion can give a site a gradient or an asymmetry that the structure's symmetry forbids. Where it makes a site's atoms differ, the largest is given. An NQR line leaves out the hyperfine field of that order, which would split it.", "The remaining notes are on the crystal's structure and ground state.", "A partly filled 5f shell has several states in r²SCAN, and a calculation can end in one that is up to 0.1 eV per atom above the lowest, with another gap and another ranking of the magnetic orders.", "The ground state's moments on uranium are the spins alone, without the orbital moments that spin–orbit coupling brings. The real moments on uranium, and their order, may be quite different, or they may vanish.", "r²SCAN puts the filled 5f levels of uranium too high and the empty ones too low, which can close a gap, and then makes its magnetic order unreliable.", "Without a U, r²SCAN can turn an insulating sulfide or selenide with moments into a metal, as r²SCAN did GaV₄S₈ in our tests, though most such metals had no gap in HSE06 either.", "r²SCAN can give a metal moments that are too large, or that the real one lacks, and can choose the wrong order."], "caution": "Some of these results are doubtful; see the notes after them.", "values": {"sites": {"Sr": {"Vzz_1e21_V_per_m2": 2.56, "asymmetry": 0.83, "isotope": "87Sr", "quadrupole_coupling_size_MHz": 18.9, "highest_NQR_line_MHz": 2.96}, "Ni": {"Vzz_1e21_V_per_m2": -7.42, "asymmetry": 0.24, "isotope": "61Ni", "quadrupole_coupling_size_MHz": 29.1, "highest_NQR_line_MHz": 14.7}, "U": {"Vzz_1e21_V_per_m2": null}, "S1": {"Vzz_1e21_V_per_m2": -3.95, "asymmetry": 0.33, "Vzz_axis": "at 71° to its shortest bond (to Ni)", "isotope": "33S", "quadrupole_coupling_size_MHz": 6.63, "highest_NQR_line_MHz": 3.37}, "S2": {"Vzz_1e21_V_per_m2": 3.71, "asymmetry": 0.12, "Vzz_axis": "at 15° to its shortest bond (to Ni)", "isotope": "33S", "quadrupole_coupling_size_MHz": 6.22, "highest_NQR_line_MHz": 3.12}, "S3": {"Vzz_1e21_V_per_m2": 9.44, "asymmetry": 0.23, "Vzz_axis": "at 31° to its shortest bond (to Ni)", "isotope": "33S", "quadrupole_coupling_size_MHz": 15.8, "highest_NQR_line_MHz": 7.99}}}, "structure": {"cell": {"a": 6.485, "b": 5.818, "c": 8.21, "beta": 107.26}, "sites": [["Sr", "2e", 0.2366, 0.25, 0.438], ["Ni", "2e", 0.7342, 0.25, 0.8254], ["U", "2e", 0.2445, 0.25, 0.9396], ["S", "2e", 0.9282, 0.25, 0.0909], ["S", "2e", 0.9308, 0.25, 0.6423], ["S", "4f", 0.4855, 0.5103, 0.7701]], "relaxed_in": "r²SCAN", "starting_structure": "a calculated one from the Alexandria database"}, "ground_state": {"method": "r²SCAN", "program": "our DFT code", "energy_above_hull_meV_per_atom": 87, "magnetic_order": "ferrimagnetic", "kind_of_order_is_decided_in_this_method": false}, "notes_on_the_results": {"notes": ["In 10²¹ V/m², Vzz comes out as +21.4 (asymmetry 0.71) at U. That isn't given as a value, since the f shell may be partly filled, and this calculation can't be relied on for which of its orbitals are filled.", "By Löwdin's projections, S1's p orbital along the axis of Vzz holds 1.55 electrons, and the two across it 1.52 each on average; S2's p orbital along the axis of Vzz holds 1.54 electrons, and the two across it 1.58 each on average; S3's p orbital along the axis of Vzz holds 1.35 electrons, and the two across it 1.58 each on average. These counts move charge from anions to cations, so they compare only between sites with like neighbours, and to about 0.03 electron. In our tests such counts followed large changes of a gradient, but not always those of about 10%.", "At Sr and Ni, a coarser mesh of k-points may change the gradient by up to a quarter, or by 0.04 × 10²¹ V/m² where it is small.", "Where the asymmetry is near 1, Vzz's sign and axis say little.", "The remaining notes are on the crystal's structure and ground state.", "The magnetic order is undecided, since the lowest states are too close to rank with confidence."]}, "run_times": {"this_property": ["Our DFT code, r²SCAN single point with electric field gradients, 2 runs (14 atoms, spin-polarised): 79 s (288 k-points) and 3.5 min (616 k-points) on 16 vCPUs (Intel Xeon).", "Our DFT code, r²SCAN single point (14 atoms, 288 k-points, spin-polarised): 1.8 min on 16 vCPUs (Intel Xeon).", "Together these used 1.8 vCPU-hours."]}}